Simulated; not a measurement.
{"formula": "BaCu4TiO(PO4)4", "space_group": "P42_12", "property": "altermagnetism and spin splitting", "method": {"name": "r²SCAN+U (U = 3 eV on Cu and 1.4 eV on Ti)", "program": "dft", "known_error": "Its classing of a given order agreed with a second analysis for all 137 antiferromagnets in our tests, and r²SCAN overstated the largest splitting by 40% in the one metal that we set against photoemission (Yang et al., arXiv:2405.12575)."}, "notes": ["These values belong to the calculated collinear order, which may well not be the real one, and another order would have others.", "In the calculated order, spins are opposed in all of the Cu–Cu pairs at 3.13 Å and in none at 3.76 Å. The real crystal's pattern can be another.", "A mean splitting is over a k-mesh with points where symmetry allows no splitting, which in our tests made it typically 5% too low, and can hide most of a small one.", "The remaining notes are on the crystal's structure and ground state.", "In our tests on ten oxides and oxychlorides of divalent Cu, the gap in r²SCAN with a U missed measured ones by 0.4 eV on average, and was from 1.0 too narrow to 0.4 too wide.", "r²SCAN+U can choose the wrong magnetic order, or give one to a crystal that really has none."], "caution": "The crystal's structure or ground state is in some doubt; see the notes after the results.", "structure": {"cell": {"a": 9.608, "c": 7.143}, "sites": [["Ba", "2a", 0, 0, 0], ["Cu", "8g", 0.0136, 0.2698, 0.4012], ["Ti", "2c", 0, 0.5, 0.9809], ["P", "8g", 0.1906, 0.7203, 0.7392], ["O", "2c", 0, 0.5, 0.22], ["O", "8g", 0.1078, 0.665, 0.9066], ["O", "8g", 0.1228, 0.8381, 0.2693], ["O", "8g", 0.1345, 0.6515, 0.5553], ["O", "8g", 0.1549, 0.1825, 0.2446]], "relaxed_in": "r²SCAN+U (U = 3 eV on Cu and 1.4 eV on Ti)", "starting_structure": "a measured one from the Crystallography Open Database"}, "values": {"is_altermagnet": true, "largest_spin_moment_within_a_sphere_μB": 0.73, "wave_type": "d", "mean_splitting_in_the_top_1_eV_of_filled_states_eV": 0.005, "mean_splitting_in_the_bottom_1_eV_of_empty_states_eV": 0.004, "largest_splitting_in_those_filled_states_eV": 0.041, "is_clearly_below_other_sorts_of_order": false, "best_other_order_less_best_altermagnet_meV_per_magnetic_atom": 0.0}, "measured": ["Measured: ordered moment 0.8 μB (for Cu, on each Cu site, at 1.5 K, by neutron diffraction, on a powder)."], "ground_state": {"method": "r²SCAN+U", "program": "dft", "energy_above_hull_meV_per_atom": 0, "magnetic_order": "antiferromagnetic"}, "notes_on_the_results": {"notes": ["It is an altermagnet, of d-wave type. No translation or inversion takes one spin's atoms to the other's, but a fourfold rotation does. So the two spins' bands are split, with a sign that changes across two surfaces through Γ. Of the orders that were searched, the best that isn't an altermagnet lies within 0.5 meV per Cu of it, which is too close to rank. That compares the best order of each sort on the structure and k-points of the search's rougher runs, and so leaves out what each gains by relaxing. The two oppose about the same shares of the near pairs of spins, so a list of orders by those shares may show them as one. An order that alternates from cell to cell is no altermagnet. For each of the 5 distinct ways to double the cell, the one that is most like this order was also run, with no atom moved from this order's own relaxed structure. The lowest of those, which alternates across the (001) planes, lies within 0.5 meV per Cu of it, which is too close to rank. The energy that is given for the best other order counts the lowest of the doubled cells too.", "The splittings leave out spin–orbit coupling, and are between each band and the same band of the other spin at its k-point. The largest splitting found in the top 1 eV of the filled states is 0.041 eV, between −0.37 and −0.33 eV from the valence top, at a point near k = (0.33, 0.33, 0.5). Bands are paired in order of energy, which understates a splitting where they cross. Here k is in the reciprocal axes of the conventional cell.", "The remaining notes are on the crystal's structure and ground state.", "In rougher runs, whose k-points may differ, another magnetic order has nearly the lowest one's energy, and a gap in r²SCAN+U that is about 0.4 eV narrower."]}, "run_times": {"this_property": ["r²SCAN+U single point, 6 runs (spin-polarised): from 44 s (54 atoms, 32 k-points) to 3.0 min (108 atoms, 16 k-points) on 16 vCPUs (AMD EPYC), summing to 12 min."]}}